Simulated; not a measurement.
{"material": "amorphous B₆₄Si₃₁Sr₅ oxide", "family": "silicate glasses and oxynitrides", "design": {"base": "B", "second": "Sr", "second_percent": 5, "third": "Si", "third_percent": 31, "fourth": null, "fourth_percent": 0, "nitrogen": 0}, "nominal_atomic_percent": {"B": 24.33, "O": 61.98, "Si": 11.79, "Sr": 1.9}, "method": "The learned potential PET-MAD-S 1.6 cooled 6 melts of about 99 atoms (starting temperature 4100 to 4400 K) at 110 to 120 K/ps, with its pressure corrected to DFT's, to 45% of their starting temperature, and then to 300 K in a few ps. r²SCAN+rVV10 then relaxed each glass's atoms and volume at 0 K. Springs kept the hot anions from pairing. So fast a quench leaves more disorder than a real glass has, and the composition may really crystallise or unmix. VASP then calculated the cells in r²SCAN+rVV10 at one k-point, without spin. A cell counts as relaxed if no force is over 0.15 eV/Å. A learned potential proposes how the ions follow a strain or a field, and directions in which it slides are pinned. That can leave one cell's modulus a fifth too high. The moduli are Voigt's averages, an upper bound. Neighbours are counted within 1.32 times the cation's usual distance to its three nearest anions, and their means are over the cations. The mean bond length averages each kind of bond's median. The formation energy is from the elements' crystals and molecules, whose runs had their own cutoff and k-meshes, with no correction. The electrons' responses are plain r²SCAN's. The spectrum is of independent electrons on a finer mesh, with the empty bands raised by HSE06's shift. Tauc's line is fitted where α is 30,000 to 200,000 per cm, and no gap is given where it ends well below the cells' lowest transitions. The index is at 633 nm, from ε∞ in a finite field, with that spectrum's dispersion.", "check_against_measurements": {"summary": "Against measurements on dense films and bulk glasses of oxides and oxynitrides, this method's mean error, and its root-mean-square error in a change, were: density 1% low and 5% (45 cases); Young's modulus 18% low and 21% (29 cases); index 1% high and 3% (34 cases); dielectric constant κ 3% low and 37% (76 cases); Tauc gap 13% low and 23% (31 cases, and 1 with no value). Over amorphous materials of all sorts, they were 1% high and 2% for 50 bond lengths, and 1% high and 13% for 53 coordination numbers. No formation energy or thermal conductivity was compared.", "properties": {"density": {"bar": "met", "least_change_taken_as_resolved": "12%"}, "Young's modulus": {"bar": "missed, with an error in a change of 21% (23% among films), against a bar of 11% and 64% for predicting no change", "least_change_taken_as_resolved": "26%"}, "refractive index": {"bar": "missed, with an error in a change of 4.1% among films, against a bar of 3.5% and 19% for predicting no change", "least_change_taken_as_resolved": "7%"}, "dielectric constant κ": {"bar": "missed, with an error in a change of 37% (45% among films), against a bar of 15% and 90% for predicting no change", "least_change_taken_as_resolved": "57%"}, "Tauc gap": {"bar": "missed, with an error in a change of 23%, against a bar of 9% and 39% for predicting no change", "least_change_taken_as_resolved": "26%"}, "mean bond length": {"bar": "missed, with an error in a change of 2.7% among films, against a bar of 2% and 22% for predicting no change", "least_change_taken_as_resolved": "4%"}, "mean coordination number": {"bar": "missed, with an error in a change of 13% (15% among films), against a bar of 10% and 69% for predicting no change", "least_change_taken_as_resolved": "17%"}}}, "density_g_per_cm3": {"mean": 2.156, "standard_error": 0.06, "cells": 6}, "youngs_modulus_gpa": {"mean": 36.737, "standard_error": 3.411, "cells": 5}, "refractive_index": {"mean": 1.482, "standard_error": 0.013, "cells": 4}, "static_dielectric_constant": {"mean": 4.111, "standard_error": 0.134, "cells": 4}, "tauc_gap_ev": {"mean": 7.623, "standard_error": 0.091, "cells": 4}, "mean_coordination": {"mean": 3.564, "standard_error": 0.036, "cells": 6}, "mean_bond_length_angstrom": {"mean": 1.574, "standard_error": 0.012, "cells": 6}, "formation_energy_ev_per_atom": {"mean": -2.712, "standard_error": 0.007, "cells": 6}, "reuss_lower_bound_on_youngs_modulus_gpa": 29.535, "neighbours": {"B": {"O": {"number": 3.09, "median_distance_angstrom": 1.369}}, "O": {"B": {"number": 1.213, "median_distance_angstrom": 1.369}, "Si": {"number": 0.771, "median_distance_angstrom": 1.622}, "Sr": {"number": 0.202, "median_distance_angstrom": 2.623}}, "Si": {"O": {"number": 4.043, "median_distance_angstrom": 1.622}}, "Sr": {"O": {"number": 6.727, "median_distance_angstrom": 2.623}}}, "spectrum": {"note": "Near and below the gap it includes the defect states that so fast a quench leaves.", "photon_energy_ev": [6.6, 7.1, 7.6, 8.1, 8.6, 9.1, 9.6, 10.1, 10.6], "epsilon_2": [0.003, 0.014, 0.041, 0.115, 0.303, 0.749, 1.292, 1.711, 1.928]}, "notes_on_the_results": {"remarks": ["Cell 2 gave no elastic constants. They came out unstable, which this method's noise can cause.", "HSE06's highest filled and lowest empty levels at Γ, which may be a defect's, lie 6.37, 6.61, 6.07, 6.87 eV apart in the cells. It puts the six levels on each side of the gap 1.10 eV further apart, on average, than r²SCAN does.", "Tauc's line is fitted to the cells' mean r²SCAN spectrum of independent electrons, raised by that much, where α is 30,000 to 200,000 cm⁻¹. α first reaches 10,000 cm⁻¹ at 7.65 eV and 100,000 cm⁻¹ at 8.75 eV.", "The cells' own indices are 1.492, 1.478, 1.448, 1.508, and those cells' mean density is 2.164 g/cm³."]}, "run_times": ["melt and quench on the learned potential PET-MAD-S 1.6 (with VASP's single points, to correct its pressure), 6 runs (97 to 100 atoms): 5,917 to 6,437 s each on 4 vCPUs (AMD EPYC).", "r²SCAN+rVV10 relaxation in VASP, 6 runs (97 to 100 atoms): 285 to 1,532 s each on 16 vCPUs (AMD EPYC, Intel Xeon).", "r²SCAN response to a field in VASP, 4 runs (97 to 100 atoms): 977 to 2,973 s each on 16 vCPUs (AMD EPYC).", "r²SCAN+rVV10 force constants in VASP, 4 runs (97 to 100 atoms): 657 to 1,171 s each on 16 vCPUs (AMD EPYC).", "r²SCAN+rVV10 elastic constants in VASP, 5 runs (97 to 100 atoms): 674 to 1,476 s each on 16 vCPUs (AMD EPYC, Intel Xeon).", "HSE06 levels in VASP, 4 runs (97 to 100 atoms): 112 to 204 s each on 16 vCPUs (AMD EPYC, Intel Xeon).", "r²SCAN optical spectrum in VASP, 4 runs (97 to 100 atoms): 401 to 582 s each on 16 vCPUs (AMD EPYC, Intel Xeon).", "r²SCAN+rVV10 elastic constants in VASP, with no result: 1,255 s on 16 vCPUs (AMD EPYC).", "r²SCAN response to a field in VASP (again, by damped steps, as the Born charges had missed their sum rule) (100 atoms): 3,403 s on 16 vCPUs (AMD EPYC)."]}